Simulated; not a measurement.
{"formula": "Ba2Au3Ga4Al", "space_group": "P-4m2", "property": "relaxed structure and formation energy", "method": {"name": "r²SCAN", "program": "our DFT code", "known_error": "On alloys and other crystals with few anions or none in our tests, it missed measured formation enthalpies by 0.05 eV per atom and volumes by 1.5% on average. Its competing phases and elements may have used any of our builds. Put on one zero, their energies agreed within 0.13 meV per atom in nine of ten, but about one magnetic run in fifty ended in another state."}, "notes": ["A learned potential took the relaxation's first steps, and DFT finished it. No distortion of lower symmetry was looked for, except any that an order of spins or orbitals brings, so the crystal may be unstable against one.", "The values with spin–orbit coupling rest on a further run, with no atom moved. All the others leave it out. In our tests on six compounds, our DFT code and VASP differed by 0.01 eV per atom on average in the coupling's effect on the formation energy.", "The hull is built from a list of measured and predicted phases of these elements, in the same method. Most of those were relaxed by a learned potential and then loosely by DFT, which in a few left the potential's cell as it was.", "In our tests the cohesive energies of 22 transition metals missed by 0.4 eV per atom on average, and a compound carries its elements' errors in proportion.", "The states at the Fermi level are averaged over about 0.1 eV.", "A label such as Au1 counts that element's sites, in the structure's order.", "The formation energy is relative to bcc Ba, fcc Au, α-Ga and fcc Al.", "Our list of phases has no other structure of this formula, so none was compared."], "values": {"formation_energy_eV_per_atom": -0.583, "energy_above_hull_meV_per_atom": 58, "cohesive_energy_eV_per_atom": 3.51, "band_gap_eV": 0.0, "states_at_fermi_level_per_eV_per_atom": 0.47, "unenhanced_sommerfeld_coefficient_mJ_per_K2_per_mol_of_atoms": 1.11, "density_g_per_cm3": 8.58, "volume_Å3_per_atom": 22.67, "magnetic_order": "none", "formation_energy_with_spin_orbit_eV_per_atom": -0.597, "band_gap_with_spin_orbit_eV": 0.0, "states_at_fermi_level_with_spin_orbit_per_eV_per_atom": 0.46, "dimensions_of_bonding": 3, "is_polar": false, "nearest_neighbours_Å": {"Au–Ga": 2.65, "Ga–Al": 2.69, "Ba–Ga": 3.47}, "neighbours": {"Ba": "8 Ga (4 at 3.47 and 4 at 3.55 Å), 6 Au (4 at 3.47 and 2 at 3.60 Å) and 2 Al at 3.60 Å", "Au1": "4 Ga at 2.69 Å, 4 Al at 3.20 Å and 4 Ba at 3.60 Å [distorted cuboctahedron]", "Au2": "5 Ga (4 at 2.65 and 1 at 2.70 Å) and 4 Ba at 3.47 Å", "Ga1 and Ga2": "4 Au at 2.65 Å, 4 Ga at 3.20 Å and 4 Ba at 3.55 Å", "Ga3": "3 Au (2 at 2.69 and 1 at 2.70 Å), 2 Al at 2.69 Å and 4 Ba at 3.47 Å", "Al": "4 Ga at 2.69 Å, 4 Au at 3.20 Å and 4 Ba at 3.60 Å [distorted cuboctahedron]"}, "lowest_mixture_of_other_formulas": [{"formula": "BaAuGa3", "space_group": "Cmcm", "share_of_atoms": 0.625, "formation_energy_eV_per_atom": -0.594, "structure_is_by_analogy": true}, {"formula": "BaAu3Al2", "space_group": "Pnma", "share_of_atoms": 0.3, "formation_energy_eV_per_atom": -0.714, "structure_is_by_analogy": true}, {"formula": "BaAuGa", "space_group": "P2_13", "share_of_atoms": 0.075, "formation_energy_eV_per_atom": -0.738, "structure_is_from": "OQMD"}], "energy_above_that_mixture_meV_per_atom": 58}, "structure": {"cell": {"a": 4.527, "c": 11.061}, "sites": [["Ba", "2g", 0, 0.5, 0.2529], ["Au", "1a", 0, 0, 0], ["Au", "2g", 0, 0.5, 0.6248], ["Ga", "1c", 0.5, 0.5, 0.5], ["Ga", "1d", 0, 0, 0.5], ["Ga", "2g", 0, 0.5, 0.8691], ["Al", "1b", 0.5, 0.5, 0]], "relaxed_in": "r²SCAN", "before_relaxation": {"source": "a calculated one from the Alexandria database", "space_group": "P-4m2", "cell": {"a": 4.607, "c": 11.017}, "sites": [["Ba", "2g", 0, 0.5, 0.2522], ["Au", "1a", 0, 0, 0], ["Au", "2g", 0, 0.5, 0.6249], ["Ga", "1c", 0.5, 0.5, 0.5], ["Ga", "1d", 0, 0, 0.5], ["Ga", "2g", 0, 0.5, 0.8691], ["Al", "1b", 0.5, 0.5, 0]]}}, "notes_on_the_results": {"notes": ["No lower state came from starting with parallel spins."]}, "run_times": {"relaxation_and_ground_state": ["The learned potential PET-MAD, first guess at the structure, which DFT may not use (10 atoms): 16 s on 4 vCPUs (AMD EPYC).", "Our DFT code, r²SCAN single point, 5 runs (10 atoms): from 12 s (144 k-points, light settings) to 25 s (384 k-points) on 4 vCPUs (AMD EPYC), summing to 90 s.", "Our DFT code, r²SCAN relaxation, 2 runs (10 atoms): 13 s (192 k-points, 5 steps) and 16 s (384 k-points, 4 steps) on 16 vCPUs (AMD EPYC).", "Our DFT code, r²SCAN single point with band energies (10 atoms, 196 k-points, bands at 121 k-points): 17 s on 16 vCPUs (AMD EPYC).", "Our DFT code, r²SCAN single point with density of states (10 atoms, 147 k-points, 1,176-point k-mesh for the density of states): 23 s on 16 vCPUs (AMD EPYC).", "Our DFT code, r²SCAN+SOC single point with density of states (10 atoms, 147 k-points, 1,176-point k-mesh for the density of states): 52 s on 16 vCPUs (AMD EPYC).", "Together these used 39 vCPU-minutes."]}}